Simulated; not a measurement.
{"formula": "SrAg2MnV2O8", "space_group": "C2/c", "property": "Bader charges", "method": {"name": "r²SCAN+U (U = 1.7 eV on Mn and 1 eV on V), with Bader's analysis of the density", "program": "our DFT code", "known_error": "In our tests on over 100 crystals, our DFT code's and VASP's mean charges of an element differed by 0.01 e in the median, and by about 0.3 e at most, in perchlorates, where our DFT code's match a calculation with all the electrons."}, "notes": ["Sites are numbered by element in the order of the structure's list, and are given only where an element's atoms differ by 0.05 e or more.", "A Bader charge is not an oxidation state: in a salt it's usually smaller, and in an alloy it also counts how the atoms share the space.", "Our own script averages the atoms' charges, and gives any maximum of the density on a bond between two like atoms of a non-metal or metalloid to those atoms.", "The remaining notes are on the crystal's structure and ground state.", "In our tests on oxides, the gap in r²SCAN with a U missed measured ones by 0.5 eV on average, and was about as often too wide as too narrow.", "r²SCAN+U can choose the wrong magnetic order, or give one to a crystal that really has none."], "caution": "The crystal's structure or ground state is in some doubt; see the notes after the results.", "structure": {"cell": {"a": 9.764, "b": 5.605, "c": 13.789, "beta": 90.55}, "sites": [["Ag", "8f", 0.1623, 0.4484, 0.0959], ["Sr", "4e", 0, 0.9169, 0.25], ["Mn", "4a", 0, 0, 0], ["V", "8f", 0.1735, 0.4607, 0.3696], ["O", "8f", 0.0724, 0.2088, 0.3812], ["O", "8f", 0.112, 0.308, 0.9401], ["O", "8f", 0.1589, 0.097, 0.5977], ["O", "8f", 0.1677, 0.4408, 0.7536]], "relaxed_in": "r²SCAN+U (U = 1.7 eV on Mn and 1 eV on V)", "starting_structure": "a measured one from the Crystallography Open Database"}, "values": {"mean_charges_e": {"Ag": 0.69, "Sr": 1.68, "Mn": 1.63, "V": 2.25, "O": -1.15}, "charges_of_unlike_sites_e": {"O1": -1.19, "O2": -1.14, "O3": -1.17, "O4": -1.1}, "mean_basin_volumes_Å3": {"Ag": 18.3, "Sr": 17.1, "Mn": 9.4, "V": 7.2, "O": 13.9}}, "ground_state": {"method": "r²SCAN+U", "program": "our DFT code", "energy_above_hull_meV_per_atom": 23, "magnetic_order": "ferromagnetic", "kind_of_order_is_decided_in_this_method": false}, "notes_on_the_results": {"notes": ["The remaining notes are on the crystal's structure and ground state.", "The magnetic order is undecided, since the lowest states are too close to rank with confidence."]}, "run_times": {"this_property": ["Our DFT code, r²SCAN+U single point with Bader charges (28 atoms, 120 k-points, spin-polarised): 59 s on 16 vCPUs (AMD EPYC)."]}}